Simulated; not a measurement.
{"formula": "BaV10O15", "space_group": "Cmce", "property": "surface energy and band edges", "of": {"face": "(1 1 1)", "terminations": ["V (out of VO), with half a plane of Ba at 0.24 Å, O (out of VO) at 0.50 Å and O at 0.77 Å beneath it as cut", "V (out of VO), with half a plane of Ba at 0.24 Å, O (out of VO) at 0.50 Å and O at 0.77 Å beneath it as cut"]}, "method": {"name": "r²SCAN+U (U = 1 eV on V) on a slab", "program": "dft"}, "notes": ["The cut isn't flat, but goes round some atoms.", "The cut breaks 14.9 V–O (2.01 to 2.07 Å), 12.8 Ba–O (2.84 to 3.03 Å) and 2.1 V–V (2.51 Å) bonds per nm², for the two new faces together.", "The slab's two sides end in the same planes, but their atoms may lie differently, so its energy and stress are their means, and any pair of numbers has one for each.", "In the slab, the orbitals that have a U started from the crystal's own filling. The free atoms were slightly shaken. The outer ions' other fillings weren't searched, and one may lie lower.", "The slab is bare and stoichiometric. A learned potential (PET-OMat) chose its cut and starting positions, from which r²SCAN+U relaxed it, with its middle held.", "The remaining notes are on the crystal's structure and ground state.", "In our tests on oxides, the gap in r²SCAN with a U missed measured ones by 0.5 eV on average, and was about as often too wide as too narrow.", "r²SCAN+U can choose the wrong magnetic order, or give one to a crystal that really has none."], "caution": "Some of these results are doubtful; see the notes after them.", "values": {"mean_surface_energy_J_per_m2": null, "ionisation_energy_eV": null, "electron_affinity_eV": null}, "structure": {"cell": {"a": 11.58, "b": 10.174, "c": 9.547}, "sites": [["Ba", "4a", 0, 0, 0], ["V", "8f", 0, 0.1773, 0.3687], ["V", "16g", 0.1248, 0.0861, 0.6416], ["V", "16g", 0.2442, 0.166, 0.1186], ["O", "4b", 0.5, 0, 0], ["O", "8d", 0.2601, 0, 0], ["O", "8e", 0.25, 0.3223, 0.25], ["O", "8f", 0, 0.1573, 0.7542], ["O", "16g", 0.123, 0.2381, 0.5032], ["O", "16g", 0.1258, 0.0866, 0.2578]], "relaxed_in": "r²SCAN+U (U = 1 eV on V)", "starting_structure": "a measured one from the Crystallography Open Database", "slab": {"atoms": 104, "thickness_A": 12.0, "surface_cell": {"a": 7.69, "b": 12.28, "gamma": 85.4}}}, "ground_state": {"method": "r²SCAN+U", "program": "dft", "energy_above_hull_meV_per_atom": 0, "magnetic_order": "antiferromagnetic", "kind_of_order_is_decided_in_this_method": false}, "notes_on_the_results": {"notes": ["The slab, or the cell that it's set against, may not have kept the crystal's state of spins and orbitals. So its figures are unreliable, and none is given as a value.", "The remaining notes are on the crystal's structure and ground state.", "The magnetic order is undecided, since the lowest states are too close to rank with confidence.", "In its magnetic order, a distortion strains the crystal by up to 0.3% and shifts atoms by up to 0.01 Å, which is averaged out in the structure that is given."], "on_the_method": {"known_error": "None applies, since it gives no value."}}, "run_times": {"this_property": ["The learned potential PET-OMat, first guess at the structure, which DFT may not use (52 atoms): 10 s on 4 vCPUs (AMD EPYC).", "The learned potential PET-OMat, screening and relaxations of candidate slabs, 6 runs: from 7 s (at most 96 atoms) to 8.6 min (at most 200 atoms, 12 faces) on 16 vCPUs, summing to 13 min.", "r²SCAN+U single point, 7 runs (spin-polarised): from 8.5 min (52 atoms, 440 k-points) to 73 min (156 atoms, 40 k-points, cell with vacuum) on 32 vCPUs, summing to 4.4 h.", "r²SCAN+U single point, 7 runs (spin-polarised): from 94 s (52 atoms, 60 k-points) to 4.8 min (104 atoms, 16 k-points, cell with vacuum) on 16 vCPUs (AMD EPYC), summing to 22 min.", "r²SCAN+U relaxation in a fixed cell, 7 runs (spin-polarised): from 4.3 min (52 atoms, 60 k-points, 5 steps) to 32 min (104 atoms, 6 k-points, cell with vacuum, 28 steps) on 16 vCPUs (AMD EPYC), summing to 97 min.", "r²SCAN+U single point with band energies, 2 runs (52 atoms, bands at 1 k-point, spin-polarised): 39 s (16 k-points) and 64 s (45 k-points) on 16 vCPUs (AMD EPYC).", "HSE06 single point with band energies (52 atoms, 16 k-points, bands at 5 k-points, spin-polarised): 5.2 min on 32 vCPUs (AMD EPYC).", "Together these used 180 vCPU-hours.", "These runs were for 4 cuts of its faces together."]}}